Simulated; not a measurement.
{"formula": "Mg2TaN3", "space_group": "C2/m", "property": "point defect", "of": {"defect": "O on N's site", "site": ["N", "8j", 0.2479, 0.1743, 0.2672]}, "method": {"name": "HSE06 supercell at one k-point, with the atoms held where r²SCAN left them after a search in PBEsol, and corrected for its size", "program": "VASP 6.6.1, with our DFT code for the band gap and the permittivities, and pydefect 0.10.1 for the correction", "known_error": "Twenty donors' levels were 0.13 eV from measured ones on average, but the eight deeper than 0.1 eV were 0.3 off and the worst 1.2."}, "notes": ["Charges from +1 to −1 were calculated, in a supercell of 96 atoms whose images lie 10.7 Å apart. There, at one mean-value k-point, away from Γ, VASP relaxed eleven defect structures with PBEsol, and then, with r²SCAN, the best at each charge that the defect held. A relaxation stops, often at its first step in the second functional, once it is predicted to gain under 4 meV more in the first or 8 meV in the second, and that gain is counted. One that runs out of steps may have up to 50 meV left. The size correction (after Kumagai and Oba) uses a static permittivity of 22 to 81 by axis. Of two sites it is on the one that is lowest at a charge of +1, by 0.03 eV in PBEsol. Its other charges were started only there, and on another site its levels may differ.", "Only the nearest neighbours are listed, so longer bonds may be left out.", "A shallow level's depth isn't the hybrid's own, since the model takes its mass and permittivity from the study in r²SCAN.", "The remaining notes are on the crystal's structure and ground state.", "The gap in r²SCAN is typically 20 to 30% too narrow, by our tests."], "caution": "Some of these results are doubtful; see the notes after them.", "values": {"host_band_gap_eV": 2.13, "stable_charges": [1, 0], "transition_levels": [{"charges": "+1/0", "above_valence_band_eV": 2.13, "below_conduction_band_eV": 0.0, "kind": "shallow donor"}]}, "structure": {"cell": {"a": 5.35, "b": 9.251, "c": 5.351, "beta": 109.64}, "sites": [["Mg", "2a", 0, 0, 0], ["Mg", "2d", 0, 0.5, 0.5], ["Mg", "4g", 0, 0.3372, 0], ["Ta", "4h", 0, 0.168, 0.5], ["N", "4i", 0.2308, 0, 0.7377], ["N", "8j", 0.2479, 0.1743, 0.2672]], "relaxed_in": "r²SCAN", "starting_structure": "a guess, made by putting other elements into another crystal's structure, and relaxing or resizing it with learned potentials"}, "ground_state": {"method": "r²SCAN", "program": "our DFT code", "energy_above_hull_meV_per_atom": 0, "magnetic_order": "none"}, "notes_on_the_results": {"notes": ["VASP then ran HSE06 on two of the defect's structures and on the perfect cell, with the atoms held. Those are the states that were stable in r²SCAN or might become so, and the hybrid hasn't tested any other charge. The valence-band top is the perfect cell's highest level, moved by r²SCAN's step from its k-point to the true top, and the gap of 2.1 eV is HSE06's by our DFT code. These values leave out spin–orbit coupling, which narrows the ground state's gap by 0.03 eV.", "As the Fermi level rises through the gap, the defect's charge goes from +1 to 0. (+1/0) is shallow: no deeper state of its electron was found, and a hydrogen-like model with a calculated band mass of 0.42 free-electron masses binds it by under 0.01 eV. No negative state was found to be stable in the gap.", "Counting from the valence-band top, the study from r²SCAN's energies, in the same gap, has (+1/0) shallow, under 0.01 eV from the conduction-band bottom by a hydrogen-like model.", "At a charge of +1, it has 4 Mg at 2.17 to 2.23 Å and 2 Ta at 2.29 Å, where N had 2 Ta at 2.10 Å and 4 Mg at 2.19 to 2.27 Å.", "In HSE06 some of the charge is in a band at a charge of 0, so that state is left out.", "At a charge of −1 the extra electrons spread widely from each of the search's usual starting structures that settled in PBEsol, whose conduction band lies too low. So four distorted starting structures were relaxed again at a k-point where that band lies 0.34 eV higher. None gave a settled structure with those electrons localised in the gap. A DX centre isn't ruled out.", "These further numbers aren't settled. A state at a charge of 0 isn't counted, since some of the charge is in a band. If it is counted, then by HSE06's own states, at +1 and 0, (+1/0) lies 0.29 eV inside the conduction band. The energy of so spread an electron depends on the cell. At its one k-point, the perfect crystal's lowest empty level lies 0.41 eV above the conduction-band bottom, and the electron gains up to 0.13 eV by exchange with itself."]}, "run_times": {"this_property": ["Our DFT code, r²SCAN single point (12 atoms, 84 k-points): 6 s on 4 vCPUs (AMD EPYC).", "Our DFT code, HSE06 single point with band energies (12 atoms, 84 k-points, bands at 2 k-points): 51 s on 16 vCPUs (AMD EPYC).", "Our DFT code, r²SCAN single point with band energies (12 atoms, 180 k-points, bands at 4 k-points): 6 s on 4 vCPUs (AMD EPYC).", "Our DFT code, r²SCAN DFPT Γ-point phonons, permittivity and Born charges with their ground state (12 atoms, 5×5×5 k-mesh, further k-points of its own for the field's response): 26 s on 16 vCPUs (AMD EPYC).", "pydefect, finite-size charge corrections, 11 runs: 2 to 4 s each on 4 vCPUs (AMD EPYC), summing to 33 s.", "Its runs, timed or not, include those on the perfect crystal, and the semilocal search for the defect's structures."]}}